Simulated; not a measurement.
{"formula": "Sc2CoSi2", "space_group": "C2/m", "property": "electric field gradients and quadrupole couplings", "method": {"name": "r²SCAN", "program": "dft", "known_error": "In our tests on 74 crystals, none a known magnet or with a U, 83 quadrupole couplings lay typically 10% from the measured ones, but small ones can be far off, and in four salts with nearly degenerate d orbitals Fe's Mössbauer splittings were mostly 1.6 to 3 times too large."}, "notes": ["The gradients are for atoms at rest. Vzz is the tensor's principal value of largest size. A coupling is the size of eQVzz/h, for the isotope's tabulated quadrupole moment Q (Stone, IAEA, INDC(NDS)-0833, 2021). A site's number counts its element's sites in the structure's order.", "The gradients are those of the magnetic state, whose order, uneven filling of the orbitals or slight distortion can give a site a gradient or an asymmetry that the structure's symmetry forbids. Where it makes a site's atoms differ, the largest is given. An NQR line leaves out the hyperfine field of that order, which would split it.", "The remaining notes are on the crystal's structure and ground state.", "r²SCAN puts the magnetic metals Cr, Fe and Co too low in energy beside many of their compounds, so one that has been made can seem unstable, most of all where that element is among its competing phases.", "r²SCAN can give a metal moments that are too large, or that the real one lacks, and can choose the wrong order."], "caution": "Some of these results are doubtful; see the notes after them.", "values": {"sites": {"Sc1": {"Vzz_1e21_V_per_m2": -0.58, "asymmetry": 0.04, "Vzz_axis": "towards a neighbouring Co", "isotope": "45Sc", "quadrupole_coupling_size_MHz": 3.11, "highest_NQR_line_MHz": 0.665}, "Sc2": {"Vzz_1e21_V_per_m2": -1.93, "asymmetry": 0.84, "Vzz_axis": "towards a neighbouring Si", "isotope": "45Sc", "quadrupole_coupling_size_MHz": 10.3, "highest_NQR_line_MHz": 2.03}, "Co": {"Vzz_1e21_V_per_m2": 4.4, "asymmetry": 0.77, "isotope": "59Co", "quadrupole_coupling_size_MHz": 44.7, "highest_NQR_line_MHz": 8.96}, "Si1": {"Vzz_1e21_V_per_m2": -2.67, "asymmetry": 0.7}, "Si2": {"Vzz_1e21_V_per_m2": 2.7, "asymmetry": 0.1}}}, "structure": {"cell": {"a": 9.813, "b": 3.959, "c": 9.433, "beta": 118.87}, "sites": [["Sc", "4i", 0.0011, 0, 0.3285], ["Sc", "4i", 0.1853, 0, 0.1038], ["Co", "4i", 0.2733, 0, 0.6259], ["Si", "4i", 0.3541, 0, 0.4321], ["Si", "4i", 0.4908, 0, 0.1255]], "relaxed_in": "r²SCAN", "starting_structure": "a calculated one from the Materials Project"}, "ground_state": {"method": "r²SCAN", "program": "dft", "energy_above_hull_meV_per_atom": 3, "magnetic_order": "ferrimagnetic", "kind_of_order_is_decided_in_this_method": false}, "notes_on_the_results": {"notes": ["At Co, Si1 and Si2, a coarser mesh of k-points may change the gradient by up to a quarter, or by 0.04 × 10²¹ V/m² where it is small.", "Where the asymmetry is near 1, Vzz's sign and axis say little.", "The remaining notes are on the crystal's structure and ground state.", "The magnetic order is undecided, since the lowest states are too close to rank with confidence."]}, "run_times": {"this_property": ["r²SCAN single point with electric field gradients, 2 runs (10 atoms, spin-polarised): 1.8 min (1,280 k-points) and 1.9 min (3,072 k-points) on 16 vCPUs."]}}